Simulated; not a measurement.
{"formula": "Y12Zn6Sn", "space_group": "Im-3", "property": "plasma frequency and Fermi velocity", "method": {"name": "r²SCAN", "program": "The DFT code and BoltzTraP2 26.3.1", "known_error": "In our tests on 28 metals, its plasma frequencies missed the measured ones by 13% in the median and were mostly too high, most of all in the magnets Fe and FeSn, at 1.7 and 2.6 times the measured."}, "notes": ["BoltzTraP2 interpolated the bands from 176 irreducible k-points. The sums over the Fermi surface are at 300 K, without spin–orbit coupling. The plasma frequency is Drude's, unscreened. All electrons are taken to have one mean free path λ, which isn't calculated. Correlations that make electrons heavier are left out."], "structure": {"cell": {"a": 10.03}, "sites": [["Y", "24g", 0, 0.1912, 0.2941], ["Zn", "12e", 0.1217, 0, 0.5], ["Sn", "2a", 0, 0, 0]], "relaxed_in": "r²SCAN", "starting_structure": "a calculated one from the Alexandria database"}, "values": {"plasma_frequency_eV": 1.42, "rms_fermi_velocity_1e5_m_per_s": 1.97, "resistivity_times_mean_free_path_1e-16_ohm_m2": 50.4}, "ground_state": {"method": "r²SCAN", "program": "dft", "energy_above_hull_meV_per_atom": 77, "magnetic_order": "none"}, "notes_on_the_results": {"notes": ["On their own k-mesh, these sums have 0.53 states per eV and atom at the Fermi level."]}, "run_times": {"this_property": ["r²SCAN single point with band energies, 7 runs (19 atoms, 5×5×5 k-mesh): from 10 s (bands at 18 k-points) to 34 s (bands at 320 k-points) on 16 vCPUs, summing to 2.9 min.", "BoltzTraP2, band interpolation and Boltzmann transport, 4 runs (19 atoms): from 2 s (11 bands, 18 irreducible k-points) to 3 s (11 bands, 176 irreducible k-points) on 4 vCPUs (Intel Xeon), summing to 11 s.", "Together these used 47 vCPU-minutes."]}}